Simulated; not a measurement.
{"formula": "C8H8N8O7", "space_group": "P-1", "property": "band gap", "method": {"name": "HSE06, without phonons or spin–orbit coupling, but for the values that name the coupling", "program": "dft", "known_error": ""}, "notes": ["Coordinates of k are in the reciprocal axes of the conventional cell."], "structure": {"cell": {"a": 5.723, "b": 9.813, "c": 11.467, "alpha": 105.31, "beta": 101.77, "gamma": 96.02}, "sites": [["C", "2i", 0.0487, 0.3629, 0.3597], ["C", "2i", 0.0721, 0.383, 0.2476], ["C", "2i", 0.1005, 0.2245, 0.8059], ["C", "2i", 0.1159, 0.6759, 0.8676], ["C", "2i", 0.1607, 0.7166, 0.6345], ["C", "2i", 0.3236, 0.7625, 0.8514], ["C", "2i", 0.3339, 0.1539, 0.6413], ["C", "2i", 0.3487, 0.7802, 0.7398], ["H", "2i", 0.1762, 0.815, 0.103], ["H", "2i", 0.1944, 0.4084, 0.4424], ["H", "2i", 0.1567, 0.4073, 0.9453], ["H", "2i", 0.2539, 0.1126, 0.5418], ["H", "2i", 0.3625, 0.3994, 0.8489], ["H", "2i", 0.4025, 0.2678, 0.6645], ["H", "2i", 0.4774, 0.0952, 0.6666], ["H", "2i", 0.5102, 0.8443, 0.7343], ["O", "2i", 0.0299, 0.6666, 0.4226], ["O", "2i", 0.1097, 0.6534, 0.9687], ["O", "2i", 0.2728, 0.1509, 0.0593], ["O", "2i", 0.3237, 0.4974, 0.1555], ["O", "2i", 0.3533, 0.8248, 0.5176], ["O", "2i", 0.4552, 0.5069, 0.3484], ["O", "2i", 0.4796, 0.877, 0.0612], ["N", "2i", 0.0128, 0.9901, 0.3303], ["N", "2i", 0.091, 0.8488, 0.1739], ["N", "2i", 0.1547, 0.9797, 0.2577], ["N", "2i", 0.147, 0.1341, 0.7061], ["N", "2i", 0.1829, 0.7373, 0.5177], ["N", "2i", 0.2137, 0.3549, 0.8698], ["N", "2i", 0.2957, 0.4671, 0.2506], ["N", "2i", 0.4771, 0.167, 0.0423]], "relaxed_in": "r²SCAN+rVV10", "starting_structure": "a measured one from the Crystallography Open Database"}, "values": {"band_gap_eV": 3.02, "gap_type": "direct", "valence_top_at": "zone-boundary point k = (0.5, 0, 0)", "conduction_bottom_at": "zone-boundary point k = (0.5, 0, 0)", "least_direct_gap_eV": 3.02, "band_gap_with_spin_orbit_eV": 3.02}, "ground_state": {"method": "r²SCAN+rVV10", "program": "dft", "energy_above_hull_meV_per_atom": 524, "band_gap_eV": 2.27, "magnetic_order": "none"}, "notes_on_the_results": {"notes": ["The conduction bands are as low at the zone-boundary point k = (−0.5, 0.5, 0.5), to within 0.01 eV.", "Spin–orbit coupling doesn't change the gap in r²SCAN on this structure, and so is taken not to change HSE06's.", "The remaining notes are on the crystal's structure and ground state.", "Its volume ends 7% smaller than in the measured structure from which it began. The calculation leaves out thermal and zero-point expansion."]}, "run_times": {"this_property": ["HSE06 single point with band energies (62 atoms, 20 k-points, bands at 6 k-points): 52 s on 32 vCPUs (Intel Xeon).", "r²SCAN single point, 2 runs (62 atoms): 8 s (16 k-points) and 31 s (72 k-points) on 16 vCPUs (Intel Xeon).", "r²SCAN single point with band energies, 2 runs (62 atoms, 16 k-points): 15 s (bands at 44 k-points) and 29 s (bands at 82 k-points) on 16 vCPUs (Intel Xeon).", "r²SCAN+SOC single point with band energies (62 atoms, 16 k-points, with a search for the band edges over many further k-points): 60 s on 16 vCPUs (Intel Xeon).", "Together these used 66 vCPU-minutes.", "Of these, the runs added for a study of the band edges with spin–orbit coupling (methods run: r²SCAN, r²SCAN+SOC) used 38 vCPU-minutes.", "A calculation may also rest on runs that weren't added for it."]}}